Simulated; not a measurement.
{"formula": "Ba6Nd2Ti4O17", "space_group": "P6_3/mmc", "property": "orbital make-up of the electronic states", "method": {"name": "r²SCAN, with Löwdin's projections of the states", "program": "our DFT code", "known_error": "In our tests on 61 crystals, our DFT code and VASP agreed within 0.05 eV on a centre and 1 point on a share nine times in ten, but another choice of orbitals often changes a share by 10 to 60% of itself, and typically moves a centre by 0.1 eV, or by 0.3 for an early metal's d and 0.7 for a metal's p."}, "notes": ["Our DFT code projects the states on free atoms' orbitals, made orthogonal by Löwdin's method, and our own script averages over energy, so counts and shares are approximate.", "A shell's centre is the mean energy of the middle 80% of its filled states, over all its element's atoms, and its marks are the means around their 10% and 90% points. Its count includes its share of the bonds, so a formally empty shell has one too.", "What a shell has below the lowest energy that is counted, as in the 2s bands of N, O and F, is left out, so its count can be short.", "Energies are from the valence-band top, and states are counted down to −12 eV, or −17 for Ba 5p. A shell may have gaps between its marks, so its centre is a mean and needn't be a level. Weight in a distant band can pull a mark far out, and the centre too.", "The shares of the highest filled and the lowest empty state are means over any states that are degenerate with them. Those within 0.3 eV can differ, since a flatter band nearby can outweigh that state.", "The rest of the states lies in shells that aren't named, such as most elements' outer s, or in no orbital, as between the atoms. Most metals' empty p shells aren't projected on, so their neighbours' counts and shares take in part of that weight.", "The empty d shell of Ba is projected on for the shares, and not for the counts.", "The d shells of Ba and Nd are wide enough to take in part of the neighbours' states, so their weight in the filled states can be too high.", "These states are calculated without spin–orbit coupling, which would split Ba 5p.", "The remaining notes are on the crystal's structure and ground state.", "Nd is calculated as trivalent, with its 4f electrons held in the core, so their moment and levels are left out. Its PAW file is pslibrary's, regenerated with an added f projector that was set by agreement with VASP.", "The gap in r²SCAN is usually too narrow, but the 4f levels that are left out, above all Pr's and Tb's, can really lie inside a wide gap, and make the real one narrower still."], "values": {"filled_shells": {"Ba 5p": {"electrons_per_atom": 5.9, "centre_eV": -11.13, "lower_mark_eV": -11.4, "upper_mark_eV": -10.6}, "Nd 5d": {"electrons_per_atom": 1.4, "centre_eV": -2.8, "lower_mark_eV": -5.1, "upper_mark_eV": -1.4}, "Ti 3d": {"electrons_per_atom": 2.1, "centre_eV": -2.73, "lower_mark_eV": -3.4, "upper_mark_eV": -1.9}, "O 2p": {"electrons_per_atom": 5.1, "centre_eV": -1.94, "lower_mark_eV": -3.2, "upper_mark_eV": -0.6}}, "shares_within_0.3_eV_of_the_valence_band_top_percent": {"O 2p": 95, "Ba 5d": 2, "Nd 5d": 1, "the rest": 2}, "shares_within_0.3_eV_of_the_conduction_band_bottom_percent": {"Ti 3d": 66, "O 2p": 12, "Nd 5d": 10, "Ba 5d": 8, "the rest": 3}, "shares_of_the_highest_filled_state_percent": {"O 2p": 99, "the rest": 1}, "shares_of_the_lowest_empty_state_percent": {"Ti 3d": 66, "O 2p": 13, "Nd 5d": 9, "Ba 5d": 7, "the rest": 5}}, "structure": {"cell": {"a": 6.003, "c": 30.245}, "sites": [["Ba", "2a", 0, 0, 0], ["Ba", "2b", 0, 0, 0.25], ["Ba", "4f", "1/3", "2/3", 0.0888], ["Ba", "4f", "1/3", "2/3", 0.6869], ["Nd", "4e", 0, 0, 0.1262], ["Ti", "4f", "1/3", "2/3", 0.2044], ["Ti", "4f", "1/3", "2/3", 0.5518], ["O", "4f", "1/3", "2/3", 0.0067], ["O", "6h", 0.4817, 0.9634, 0.25], ["O", "12k", 0.1701, 0.3402, 0.5742], ["O", "12k", 0.1783, 0.3566, 0.1712]], "relaxed_in": "r²SCAN", "starting_structure": "a measured one from the Crystallography Open Database"}, "ground_state": {"method": "r²SCAN", "program": "our DFT code", "energy_above_hull_meV_per_atom": 19, "magnetic_order_without_4f_moments": "none"}, "notes_on_the_results": {"notes": ["The highest energy at which Ba 5p holds most of the states is −10.79 eV, and the next band begins 7.20 eV above that."]}, "run_times": {"this_property": ["Our DFT code, r²SCAN single point with density of states, 2 runs (58 atoms, 75 k-points, 363-point k-mesh for the density of states): 2.7 to 3.1 min each on 16 vCPUs (AMD EPYC).", "Of these, the runs added for the analysis of the shells (methods run: r²SCAN) used 50 vCPU-minutes.", "Of these, the runs added for the analysis of the band edges (methods run: r²SCAN) used 44 vCPU-minutes.", "A calculation may also rest on runs that weren't added for it."]}}